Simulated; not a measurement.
{"material": "amorphous SiO₂/largely crystalline HfO₂ with an oxide layer of 75% Zr and 25% Nd", "family": "dipole layers between amorphous silica and largely crystalline hafnia", "design": {"dopant": "Zr", "codopant": "Nd", "share": 25}, "added_cations_1e14_per_cm2": {"Nd": 1.81, "Zr": 5.44}, "method": "Learned potentials made this structure. NEP89 quenched the two films, and PET-MAD relaxed them, and then, with every mass set to 25 u, melted the middle of the stack at 5000 K, held it at 3200 K for 4.5 ps, cooled it to 1400 K in 9 ps and then to 100 K, and relaxed it. r²SCAN in our DFT code at 500 eV (PAW, Γ point, dipole correction) then relaxed it for up to 12 steps, towards 0.12 eV/Å. Atoms tagged 0 stayed where the potentials put them, and those tagged 2 moved as one body. The undoped stacks' and crystalline oxides' values were calculated beforehand in our DFT code, with the same PAW files. A threshold shift is the vacuum step of a blank, which is the same stack with a layer of HfO₂, less this stack's. The learned potential is poor for open 4f shells, so it melted La in place of Nd, and only the DFT relaxation tells the two apart. There Nd is trivalent, with its 4f electrons held in the core, so their levels are left out of the gap.", "check_against_measurements": "This method missed its check: for six elements, differences between mean shifts were 0.32 V off, where 0.25 was allowed and predicting no change gives 0.44. That supports a large change's direction, and not its size. The other quantities are unchecked. No measured shift was compared for Nd. No measured shift was compared for Zr.", "limits": "There is no silicon channel, gate metal or fixed charge, and the layer was put at the interface by hand. The potentials have no explicit long-range electrostatics. PET-MAD's energies favour large dipoles more than r²SCAN's do, so it probably exaggerates differences between layers. The slab's free faces can set its gap. The melt's height is fixed by an assumed volume for each oxide, which the added thickness mostly repeats.", "note": "This is one small glass. Its step scatters from glass to glass by 0.6 to 1.2 V, depending on the layer, so only the mean of many is a prediction. A state's shares are as our DFT code divides it among the atoms, and another division would give other shares.", "caution": "Some of these results are doubtful; see the notes after them.", "zero_of_the_shifts": "The blank only adds HfO₂ to HfO₂, which should shift nothing, yet its vacuum step lies 0.26 ± 0.05 V from that of the stack with no layer, for an unknown cause. So the zero of these shifts is unsure by about that much, and those from the blank were mostly more negative than the measured ones. This layer's mean shift is negative from the blank and positive from the stack with no layer, so the calculation doesn't show which way it moves a threshold.", "threshold_shift_of_all_cells_V": {"mean": -0.208, "standard_error": 0.073, "cells": 128, "mean_from_the_stack_with_no_layer": 0.056}, "r2SCAN": {"vacuum_step_hafnia_less_silica_eV": -0.428, "slab_gap_eV": 4.184, "highest_filled_state_shares": {"O": 0.95, "Si": 0.0, "Hf": 0.05, "Zr": 0.0, "Nd": 0.0}, "lowest_empty_state_shares": {"O": 0.4, "Si": 0.03, "Hf": 0.02, "Zr": 0.53, "Nd": 0.03}, "threshold_shift_V": -1.413, "largest_force_left_eV_per_angstrom": 0.292, "dopants": {"Nd": {"effective_coordination_number": 3.82, "oxygen_bond_angstrom": 2.281, "share_of_its_oxygens_on_Si": 0.25, "share_of_its_oxygens_on_Hf": 0.38}, "Zr": {"effective_coordination_number": 4.86, "oxygen_bond_angstrom": 2.063, "share_of_its_oxygens_on_Si": 0.26, "share_of_its_oxygens_on_Hf": 0.43}}, "Si_O_Si_bridges": 45, "oxygens_on_one_Si": 6, "O_O_bonds": 0}, "structure_from_the_learned_potentials": {"cell_angstrom": [10.5, 10.5, 29.0], "elements": "O Si O Si O O Si Si O Si O Si O O O O Si O O O O Si Si O O O Si O O O O O Si O O O O Si O O O O Si O O Si Si Si O O O Si O O Si O O O O O O Si Si O O O O O Si Si Si Si O Hf O O Hf O O O Hf Hf O O O Hf O Hf O Hf O O Hf O O O O Hf O O O O O Hf Hf O O Hf Hf O O Hf Hf O Hf O O Hf O O O O O O O O Hf O Hf O Hf O O O O O O Hf O O O Hf Hf Hf Zr Nd O O O O O O Nd Zr Zr O Zr O O O Zr O O O O O Zr", "tags": "00111000011111000101011110011001010101110110101111110011011000000000001111222222211212111121222212111111212122222222212111122221112212121111211111111111111111111111111", "positions_angstrom": [[10.264, 2.8, 5.292], [2.263, 7.018, 6.837], [4.498, 3.157, 10.82], [8.599, 0.465, 13.191], [3.72, 6.872, 10.806], [3.798, 2.827, 8.082], [10.419, 5.594, 7.332], [8.931, 3.667, 5.801], [3.517, 6.931, 5.834], [3.484, 7.571, 12.266], [5.264, 0.288, 10.547], [4.755, 3.382, 9.258], [8.011, 4.201, 11.534], [2.605, 10.401, 10.494], [2.628, 7.058, 8.417], [5.298, 7.05, 7.657], [6.586, 6.3, 8.25], [9.882, 0.261, 14.148], [7.691, 7.498, 8.315], [6.861, 6.236, 12.404], [1.378, 5.684, 6.653], [8.98, 10.179, 10.431], [3.933, 0.061, 11.432], [9.067, 2.588, 9.781], [10.398, 0.467, 10.485], [4.754, 1.205, 6.14], [3.985, 2.627, 6.477], [7.764, 0.394, 9.644], [9.272, 8.222, 18.223], [5.816, 10.239, 8.111], [1.142, 0.468, 5.922], [4.048, 9.158, 12.271], [9.658, 3.0, 8.362], [2.299, 1.853, 15.258], [2.437, 2.69, 5.929], [0.35, 10.023, 16.605], [10.167, 6.987, 8.109], [7.577, 5.697, 11.07], [6.067, 2.368, 9.044], [8.487, 9.937, 11.944], [7.506, 3.908, 5.015], [8.894, 6.473, 10.509], [6.222, 0.744, 9.322], [3.308, 9.922, 7.232], [1.658, 2.168, 10.011], [5.055, 7.336, 6.07], [1.317, 0.519, 9.698], [9.052, 7.412, 9.184], [6.601, 5.681, 9.772], [8.746, 1.996, 12.504], [9.414, 8.842, 9.716], [4.038, 2.933, 12.366], [1.452, 8.335, 6.329], [1.031, 9.946, 8.329], [3.163, 5.964, 9.574], [4.366, 4.98, 9.024], [5.306, 8.948, 5.847], [2.036, 4.882, 10.127], [4.392, 6.956, 13.477], [5.923, 6.235, 5.205], [10.247, 4.506, 8.514], [1.723, 9.815, 6.907], [6.281, 4.722, 5.776], [6.855, 5.044, 7.265], [4.933, 3.802, 5.848], [8.547, 2.899, 7.184], [9.44, 5.187, 6.111], [0.447, 2.175, 7.777], [0.943, 2.064, 6.208], [4.836, 10.209, 6.805], [1.592, 3.525, 10.944], [9.118, 3.058, 11.322], [2.281, 5.473, 18.363], [0.501, 9.395, 18.627], [0.533, 6.486, 23.922], [0.528, 8.928, 23.983], [9.282, 2.54, 23.561], [2.278, 6.535, 21.963], [4.028, 6.485, 23.92], [2.279, 1.288, 21.979], [2.278, 7.781, 23.552], [4.141, 4.227, 18.536], [5.842, 0.217, 18.442], [9.279, 9.26, 22.17], [4.132, 4.356, 16.479], [5.781, 2.54, 23.561], [5.822, 5.501, 18.387], [5.789, 1.597, 19.877], [6.366, 7.212, 15.295], [2.276, 6.853, 19.807], [5.776, 6.539, 21.962], [4.021, 2.706, 20.035], [0.532, 5.123, 22.445], [2.279, 4.006, 22.164], [7.53, 8.928, 23.985], [0.53, 3.685, 23.98], [7.577, 0.162, 20.35], [9.279, 7.784, 23.554], [7.513, 2.691, 20.207], [4.043, 5.431, 20.29], [5.784, 8.22, 18.283], [7.645, 5.117, 15.137], [3.989, 0.149, 20.272], [9.225, 6.803, 19.798], [4.029, 10.375, 22.461], [0.503, 0.131, 20.242], [9.282, 6.536, 21.966], [0.662, 4.073, 18.581], [7.531, 10.376, 22.464], [5.781, 4.011, 22.166], [7.531, 1.243, 23.938], [2.28, 2.538, 23.561], [0.53, 10.375, 22.462], [9.283, 4.006, 22.162], [7.533, 5.122, 22.443], [0.533, 1.241, 23.938], [4.028, 8.926, 23.982], [9.256, 1.629, 19.873], [4.031, 1.24, 23.937], [1.901, 7.462, 12.59], [5.845, 2.986, 18.33], [0.642, 2.622, 20.027], [2.376, 2.977, 18.093], [5.781, 9.264, 22.174], [7.533, 3.685, 23.976], [5.78, 1.292, 21.979], [5.779, 7.782, 23.552], [0.48, 7.891, 20.062], [7.46, 9.423, 18.678], [7.659, 9.182, 16.473], [4.029, 5.122, 22.445], [2.279, 9.261, 22.17], [7.587, 5.392, 20.33], [9.28, 1.287, 21.98], [7.527, 7.939, 20.11], [7.528, 6.488, 23.916], [2.303, 0.301, 18.212], [2.362, 1.562, 19.818], [0.34, 5.382, 20.158], [4.011, 7.95, 20.048], [4.029, 3.683, 23.977], [7.452, 4.162, 18.73], [4.107, 9.434, 18.569], [5.737, 6.843, 19.861], [8.977, 0.234, 16.01], [9.439, 3.766, 14.854], [7.352, 0.212, 14.193], [9.071, 0.355, 18.269], [1.862, 5.392, 14.741], [0.088, 3.68, 11.6], [8.639, 5.79, 17.933], [4.902, 3.831, 13.39], [5.535, 9.236, 14.822], [1.28, 7.235, 14.474], [2.25, 0.046, 16.06], [0.46, 4.034, 16.549], [5.909, 5.61, 14.036], [9.26, 3.233, 18.513], [3.986, 1.278, 12.544], [9.821, 7.108, 15.17], [2.404, 3.773, 15.866], [4.154, 9.935, 16.501], [2.245, 8.327, 18.286], [2.288, 8.82, 15.0], [2.474, 3.4, 12.311], [8.617, 2.134, 15.949], [8.209, 7.019, 16.293]]}, "structure_after_r2SCAN": {"cell_angstrom": [10.5, 10.5, 29.0], "elements": "O Si O Si O O Si Si O Si O Si O O O O Si O O O O Si Si O O O Si O O O O O Si O O O O Si O O O O Si O O Si Si Si O O O Si O O Si O O O O O O Si Si O O O O O Si Si Si Si O Hf O O Hf O O O Hf Hf O O O Hf O Hf O Hf O O Hf O O O O Hf O O O O O Hf Hf O O Hf Hf O O Hf Hf O Hf O O Hf O O O O O O O O Hf O Hf O Hf O O O O O O Hf O O O Hf Hf Hf Zr Nd O O O O O O Nd Zr Zr O Zr O O O Zr O O O O O Zr", "tags": "00111000011111000101011110011001010101110110101111110011011000000000001111222222211212111121222212111111212122222222212111122221112212121111211111111111111111111111111", "positions_angstrom": [[10.264, 2.8, 5.292], [2.263, 7.018, 6.837], [4.585, 3.15, 10.763], [8.395, 0.541, 12.828], [3.838, 6.88, 10.696], [3.798, 2.827, 8.082], [10.419, 5.594, 7.332], [8.931, 3.667, 5.801], [3.517, 6.931, 5.834], [3.4, 7.659, 12.052], [5.425, 0.358, 10.52], [4.804, 3.4, 9.205], [8.264, 4.452, 11.675], [2.725, 10.428, 10.357], [2.628, 7.058, 8.417], [5.298, 7.05, 7.657], [6.586, 6.3, 8.25], [9.633, 0.22, 13.798], [7.691, 7.498, 8.315], [6.666, 6.134, 12.515], [1.378, 5.684, 6.653], [9.018, 10.251, 10.216], [4.037, 0.093, 11.306], [8.975, 2.699, 9.745], [10.44, 0.518, 10.429], [4.754, 1.205, 6.14], [3.985, 2.627, 6.477], [7.879, 0.497, 9.351], [8.93, 8.757, 17.671], [5.816, 10.239, 8.111], [1.142, 0.468, 5.922], [4.145, 9.181, 12.134], [9.658, 3.0, 8.362], [1.975, 2.226, 14.733], [2.437, 2.69, 5.929], [0.021, 10.527, 16.157], [10.167, 6.987, 8.109], [7.49, 5.828, 11.186], [6.112, 2.415, 8.928], [8.337, 9.942, 11.64], [7.506, 3.908, 5.015], [8.772, 6.752, 10.645], [6.303, 0.808, 9.226], [3.308, 9.922, 7.232], [1.74, 2.169, 9.947], [5.055, 7.336, 6.07], [1.371, 0.535, 9.657], [9.045, 7.459, 9.188], [6.67, 5.651, 9.774], [8.62, 2.037, 12.212], [9.481, 8.935, 9.496], [4.104, 2.934, 12.302], [1.452, 8.335, 6.329], [1.031, 9.946, 8.329], [3.226, 5.96, 9.516], [4.434, 4.99, 8.947], [5.306, 8.948, 5.847], [2.103, 4.881, 10.047], [3.992, 6.941, 13.36], [5.923, 6.235, 5.205], [10.247, 4.506, 8.514], [1.723, 9.815, 6.907], [6.281, 4.722, 5.776], [6.855, 5.044, 7.265], [4.933, 3.802, 5.848], [8.547, 2.899, 7.184], [9.44, 5.187, 6.111], [0.447, 2.175, 7.777], [0.943, 2.064, 6.208], [4.836, 10.209, 6.805], [1.668, 3.528, 10.863], [9.162, 3.184, 11.253], [1.944, 6.052, 17.712], [0.169, 9.934, 18.113], [0.176, 7.068, 23.299], [0.171, 9.51, 23.36], [8.925, 3.122, 22.938], [1.922, 7.117, 21.34], [3.671, 7.067, 23.297], [1.923, 1.87, 21.356], [1.922, 8.363, 22.929], [3.804, 4.816, 17.882], [5.481, 0.777, 17.823], [8.922, 9.842, 21.547], [3.865, 5.015, 15.666], [5.424, 3.122, 22.938], [5.485, 6.092, 17.716], [5.436, 2.186, 19.235], [6.114, 7.547, 14.92], [1.934, 7.397, 19.203], [5.419, 7.121, 21.34], [3.666, 3.312, 19.376], [0.175, 5.705, 21.822], [1.922, 4.588, 21.541], [7.173, 9.51, 23.362], [0.173, 4.267, 23.357], [7.198, 0.764, 19.75], [8.922, 8.366, 22.931], [7.153, 3.279, 19.492], [3.707, 5.982, 19.634], [5.434, 8.776, 17.702], [7.133, 5.346, 15.475], [3.645, 0.745, 19.672], [8.911, 7.351, 19.25], [3.673, 10.956, 21.838], [0.164, 0.742, 19.654], [8.925, 7.118, 21.343], [0.299, 4.672, 17.924], [7.174, 10.958, 21.841], [5.424, 4.592, 21.543], [7.174, 1.825, 23.315], [1.923, 3.12, 22.938], [0.173, 10.957, 21.839], [8.926, 4.588, 21.539], [7.176, 5.704, 21.82], [0.176, 1.823, 23.315], [3.671, 9.508, 23.359], [8.91, 2.222, 19.254], [3.674, 1.822, 23.314], [1.796, 7.802, 12.037], [5.465, 3.56, 17.646], [0.328, 3.218, 19.344], [2.087, 3.587, 17.373], [5.424, 9.846, 21.551], [7.176, 4.267, 23.353], [5.423, 1.874, 21.356], [5.422, 8.364, 22.929], [0.151, 8.453, 19.532], [7.093, 9.975, 18.14], [7.309, 9.65, 15.985], [3.672, 5.704, 21.822], [1.922, 9.843, 21.548], [7.211, 5.939, 19.668], [8.924, 1.869, 21.357], [7.18, 8.494, 19.531], [7.171, 7.07, 23.293], [2.001, 0.856, 17.611], [2.031, 2.135, 19.184], [0.053, 5.942, 19.573], [3.672, 8.503, 19.468], [3.672, 4.265, 23.354], [7.127, 4.726, 17.976], [3.746, 9.979, 18.009], [5.407, 7.382, 19.249], [8.665, 0.718, 15.556], [8.93, 4.506, 14.41], [7.073, 0.497, 13.74], [8.705, 0.89, 17.724], [1.388, 5.713, 14.035], [0.175, 3.664, 11.496], [8.591, 6.276, 17.48], [4.921, 3.798, 13.353], [5.39, 9.609, 14.513], [0.804, 7.55, 13.775], [1.876, 0.378, 15.463], [0.147, 4.496, 15.902], [5.349, 5.696, 14.27], [8.931, 3.737, 17.842], [4.02, 1.269, 12.457], [9.35, 7.187, 14.614], [2.043, 4.158, 15.209], [3.76, 10.298, 15.913], [1.895, 8.882, 17.733], [1.727, 9.038, 14.561], [2.555, 3.438, 12.223], [8.399, 2.572, 15.229], [7.9, 7.481, 15.914]]}, "notes_on_the_results": {"known_limit": "Where our DFT code holds a lanthanide's 4f shell in the core, it uses pslibrary's PAW files with an added f projector. That projector was set by agreement with VASP, so a repeat in VASP isn't wholly independent. "}, "run_times": ["melt and quench of 2 cells with the learned potential PET-MAD, 64 runs (167 atoms): 2,151 to 5,577 s each on 4 vCPUs (AMD EPYC, Intel Xeon).", "r²SCAN relaxation in our DFT code, 128 runs (167 atoms): 138 to 775 s each on 16 vCPUs (AMD EPYC, Intel Xeon).", "HSE06 single point in our DFT code, 4 runs (167 atoms): 468 to 963 s each on 16 vCPUs (AMD EPYC, Intel Xeon)."]}